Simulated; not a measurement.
{"material": "amorphous SiO₂/largely crystalline HfO₂ with an oxide layer of 50% Ge and 50% In", "family": "dipole layers between amorphous silica and largely crystalline hafnia", "design": {"dopant": "In", "codopant": "Ge", "share": 50}, "added_cations_1e14_per_cm2": {"Ge": 3.63, "In": 3.63}, "method": "Learned potentials made this structure. NEP89 quenched the two films, and PET-MAD relaxed them, and then, with every mass set to 25 u, melted the middle of the stack at 5000 K, held it at 3200 K for 4.5 ps, cooled it to 1400 K in 9 ps and then to 100 K, and relaxed it. r²SCAN at 500 eV (PAW, Γ point, dipole correction) then relaxed it for up to 12 steps, towards 0.12 eV/Å. Atoms tagged 0 stayed where the potentials put them, and those tagged 2 moved as one body. The undoped stacks' and crystalline oxides' values were calculated beforehand in the DFT code, with the same PAW files. A threshold shift is the vacuum step of a blank, which is the same stack with a layer of HfO₂, less this stack's.", "check_against_measurements": "This method missed its check: for six elements, differences between mean shifts were 0.32 V off, where 0.25 was allowed and predicting no change gives 0.44. That supports a large change's direction, and not its size. The other quantities are unchecked. No measured shift was compared for Ge. No measured shift was compared for In.", "limits": "There is no silicon channel, gate metal or fixed charge, and the layer was put at the interface by hand. The potentials have no explicit long-range electrostatics. PET-MAD's energies favour large dipoles more than r²SCAN's do, so it probably exaggerates differences between layers. The slab's free faces can set its gap. The melt's height is fixed by an assumed volume for each oxide, which the added thickness mostly repeats.", "note": "This is one small glass. Its step scatters from glass to glass by 0.6 to 1.2 V, depending on the layer, so only the mean of many is a prediction. A state's shares are as the DFT code divides it among the atoms, and another division would give other shares.", "zero_of_the_shifts": "The blank only adds HfO₂ to HfO₂, which should shift nothing, yet its vacuum step lies 0.26 ± 0.05 V from that of the stack with no layer, for an unknown cause. So the zero of these shifts is unsure by about that much, and those from the blank were mostly more negative than the measured ones. This layer's mean shift is negative from the blank and positive from the stack with no layer, so the calculation doesn't show which way it moves a threshold.", "threshold_shift_of_all_cells_V": {"mean": -0.031, "standard_error": 0.067, "cells": 126, "mean_from_the_stack_with_no_layer": 0.234}, "r2SCAN": {"vacuum_step_hafnia_less_silica_eV": -1.298, "slab_gap_eV": 3.232, "highest_filled_state_shares": {"Si": 0.0, "O": 0.95, "Hf": 0.05, "Ge": 0.0, "In": 0.0}, "lowest_empty_state_shares": {"Si": 0.02, "O": 0.56, "Hf": 0.06, "Ge": 0.07, "In": 0.29}, "threshold_shift_V": -0.095, "largest_force_left_eV_per_angstrom": 0.334, "dopants": {"Ge": {"effective_coordination_number": 4.37, "oxygen_bond_angstrom": 1.804, "share_of_its_oxygens_on_Si": 0.12, "share_of_its_oxygens_on_Hf": 0.76}, "In": {"effective_coordination_number": 4.71, "oxygen_bond_angstrom": 2.149, "share_of_its_oxygens_on_Si": 0.24, "share_of_its_oxygens_on_Hf": 0.65}}, "Si_O_Si_bridges": 45, "oxygens_on_one_Si": 6, "O_O_bonds": 0}, "structure_from_the_learned_potentials": {"cell_angstrom": [10.5, 10.5, 29.0], "elements": "Si O O O O O O O O O Si Si O Si O O O O O Si O O Si Si Si O O Si O O O O O Si Si Si Si O O O Si O Si O O Si O Si O O O O O O O Si Si O O Si O Si Si O O Si O O O O O Si Hf Hf O Hf Hf O O O Hf O Hf O O O O O O O O O O O Hf Hf O O O O O O O O O O O Hf O O O Hf O Hf Hf O Hf O O Hf O Hf Hf O O Hf O O Hf O O Hf Hf O Hf O O O Hf O Hf O O Hf O O O O O O Ge O In In Ge In Ge In Ge O O O O O O O", "tags": "0100100000001111101000011001101000111101010101101010101100100110000111101112121222122222222111221122211212211212121112121222111221112121111212211111111111111111111111", "positions_angstrom": [[1.001, 0.464, 6.367], [0.787, 9.112, 10.023], [0.733, 9.462, 5.74], [10.414, 1.648, 6.025], [2.893, 8.522, 11.731], [9.079, 9.995, 8.704], [3.467, 5.588, 7.579], [7.79, 6.24, 5.379], [2.524, 7.428, 5.754], [0.857, 7.606, 7.692], [3.625, 1.691, 6.83], [9.263, 5.832, 5.961], [5.086, 9.554, 18.011], [4.144, 9.543, 11.905], [6.728, 1.211, 12.487], [6.863, 3.855, 11.967], [7.067, 6.525, 11.764], [1.061, 4.887, 7.928], [8.36, 9.868, 14.562], [0.24, 6.236, 8.321], [2.949, 3.075, 7.317], [9.174, 3.035, 8.058], [0.988, 7.881, 6.089], [7.763, 5.101, 11.406], [2.402, 3.892, 11.371], [4.939, 6.402, 5.43], [7.831, 2.153, 6.001], [0.641, 1.266, 11.737], [0.034, 6.348, 9.895], [4.55, 7.909, 7.511], [5.317, 2.074, 10.334], [6.599, 3.22, 8.058], [0.977, 0.293, 7.972], [2.572, 4.368, 8.191], [6.648, 2.311, 11.343], [0.077, 10.343, 9.225], [0.132, 6.073, 11.481], [7.494, 8.927, 10.537], [10.41, 6.859, 5.369], [5.501, 8.633, 12.163], [3.802, 6.824, 6.546], [7.871, 2.287, 10.236], [9.294, 2.764, 6.435], [7.929, 4.829, 9.795], [5.089, 1.95, 6.163], [6.422, 7.819, 11.082], [2.795, 4.087, 9.788], [7.906, 3.385, 9.035], [1.8, 2.394, 11.629], [3.947, 0.714, 8.064], [4.124, 10.478, 13.274], [9.305, 6.053, 7.586], [0.016, 1.074, 10.268], [6.349, 5.993, 7.541], [1.311, 5.024, 11.761], [3.84, 4.625, 13.958], [7.565, 9.588, 9.034], [6.233, 4.165, 5.604], [0.481, 7.551, 12.121], [6.339, 5.727, 5.934], [6.504, 0.295, 8.809], [5.012, 0.759, 9.375], [1.311, 8.836, 11.532], [2.498, 0.951, 5.919], [7.126, 8.416, 8.015], [6.422, 2.822, 6.471], [9.533, 4.225, 5.709], [9.27, 5.349, 12.02], [5.566, 7.274, 9.822], [3.618, 4.098, 12.412], [4.344, 10.234, 10.454], [5.906, 7.376, 8.246], [1.834, 2.913, 19.496], [9.74, 0.997, 14.657], [10.04, 1.599, 12.843], [8.754, 7.103, 23.202], [5.324, 8.166, 19.533], [1.75, 8.357, 21.618], [3.416, 7.085, 19.593], [1.754, 0.383, 21.813], [3.503, 9.77, 22.102], [5.253, 8.358, 21.62], [6.872, 5.309, 18.381], [0.006, 5.953, 23.626], [3.503, 3.146, 23.573], [8.753, 5.631, 21.816], [0.003, 8.393, 23.575], [5.251, 3.107, 21.617], [6.999, 3.145, 23.572], [7.002, 8.396, 23.578], [3.504, 0.706, 23.626], [8.748, 5.756, 17.711], [3.44, 4.222, 19.952], [1.212, 10.302, 12.266], [3.503, 4.518, 22.102], [0.003, 9.768, 22.104], [1.666, 6.766, 17.785], [2.368, 4.681, 14.738], [0.004, 3.145, 23.571], [7.002, 0.706, 23.631], [1.754, 3.108, 21.617], [5.405, 6.634, 18.211], [0.298, 4.237, 19.77], [3.504, 5.956, 23.629], [7.755, 8.533, 17.419], [8.752, 8.358, 21.62], [5.255, 0.382, 21.812], [8.71, 8.177, 19.402], [0.051, 4.553, 16.336], [5.252, 5.632, 21.813], [3.872, 6.429, 16.307], [7.003, 9.768, 22.106], [0.735, 10.188, 15.238], [1.755, 7.103, 23.2], [5.15, 2.922, 19.581], [10.391, 8.868, 17.819], [6.977, 0.001, 17.685], [8.752, 0.381, 21.817], [3.523, 9.562, 19.975], [5.254, 1.853, 23.2], [7.237, 6.933, 19.744], [8.753, 1.854, 23.202], [5.252, 7.103, 23.202], [7.001, 5.957, 23.626], [6.101, 1.623, 18.468], [8.587, 4.53, 15.72], [7.072, 9.545, 19.821], [0.004, 0.706, 23.627], [1.754, 1.855, 23.2], [2.112, 4.024, 17.635], [10.461, 9.721, 20.006], [1.711, 8.231, 19.42], [7.002, 4.519, 22.102], [7.18, 3.879, 16.885], [0.004, 4.519, 22.101], [3.005, 8.605, 15.069], [6.777, 4.172, 19.951], [10.419, 7.014, 19.661], [8.143, 7.961, 15.496], [1.756, 5.633, 21.81], [0.138, 5.507, 18.274], [3.499, 8.397, 23.572], [8.752, 3.107, 21.618], [3.567, 5.704, 18.07], [8.879, 0.639, 17.781], [1.26, 2.102, 15.278], [0.86, 1.475, 18.577], [9.976, 7.367, 15.489], [2.214, 9.576, 17.87], [3.506, 1.623, 19.285], [10.402, 0.059, 18.388], [8.832, 2.688, 15.046], [6.293, 10.377, 13.988], [2.717, 0.308, 14.975], [1.533, 3.691, 15.891], [5.481, 2.61, 16.375], [4.394, 7.455, 15.006], [1.16, 8.296, 16.107], [3.619, 0.098, 18.272], [5.896, 8.412, 14.973], [3.725, 1.07, 16.672], [6.414, 0.785, 15.891], [4.754, 3.565, 14.742], [7.638, 6.098, 15.014], [4.952, 4.108, 17.927], [4.365, 6.18, 13.773]]}, "structure_after_r2SCAN": {"cell_angstrom": [10.5, 10.5, 29.0], "elements": "Si O O O O O O O O O Si Si O Si O O O O O Si O O Si Si Si O O Si O O O O O Si Si Si Si O O O Si O Si O O Si O Si O O O O O O O Si Si O O Si O Si Si O O Si O O O O O Si Hf Hf O Hf Hf O O O Hf O Hf O O O O O O O O O O O Hf Hf O O O O O O O O O O O Hf O O O Hf O Hf Hf O Hf O O Hf O Hf Hf O O Hf O O Hf O O Hf Hf O Hf O O O Hf O Hf O O Hf O O O O O O Ge O In In Ge In Ge In Ge O O O O O O O", "tags": "0100100000001111101000011001101000111101010101101010101100100110000111101112121222122222222111221122211212211212121112121222111221112121111212211111111111111111111111", "positions_angstrom": [[1.001, 0.464, 6.367], [0.751, 9.073, 9.995], [0.733, 9.462, 5.74], [10.414, 1.648, 6.025], [2.896, 8.45, 11.591], [9.079, 9.995, 8.704], [3.467, 5.588, 7.579], [7.79, 6.24, 5.379], [2.524, 7.428, 5.754], [0.857, 7.606, 7.692], [3.625, 1.691, 6.83], [9.263, 5.832, 5.961], [5.25, 9.71, 17.622], [4.113, 9.5, 11.802], [6.644, 1.256, 12.43], [6.826, 3.897, 11.92], [7.136, 6.557, 11.764], [1.061, 4.887, 7.928], [8.249, 9.74, 14.278], [0.24, 6.236, 8.321], [2.949, 3.075, 7.317], [9.174, 3.035, 8.058], [0.988, 7.881, 6.089], [7.773, 5.108, 11.382], [2.371, 3.834, 11.324], [4.939, 6.402, 5.43], [7.831, 2.153, 6.001], [0.598, 1.208, 11.76], [0.01, 6.343, 9.898], [4.55, 7.909, 7.511], [5.281, 2.1, 10.279], [6.599, 3.22, 8.058], [0.977, 0.293, 7.972], [2.572, 4.368, 8.191], [6.593, 2.355, 11.298], [0.073, 10.334, 9.216], [0.144, 6.05, 11.477], [7.494, 8.929, 10.532], [10.41, 6.859, 5.369], [5.476, 8.619, 12.098], [3.802, 6.824, 6.546], [7.85, 2.3, 10.235], [9.294, 2.764, 6.435], [7.958, 4.839, 9.78], [5.089, 1.95, 6.163], [6.435, 7.811, 11.061], [2.753, 4.017, 9.754], [7.906, 3.385, 9.035], [1.706, 2.389, 11.675], [3.947, 0.714, 8.064], [4.055, 10.438, 13.153], [9.305, 6.053, 7.586], [0.008, 1.04, 10.275], [6.349, 5.993, 7.541], [1.34, 5.022, 11.731], [3.903, 4.611, 13.71], [7.565, 9.588, 9.034], [6.233, 4.165, 5.604], [0.494, 7.531, 12.121], [6.339, 5.727, 5.934], [6.504, 0.295, 8.809], [5.013, 0.768, 9.347], [1.319, 8.801, 11.482], [2.498, 0.951, 5.919], [7.126, 8.416, 8.015], [6.422, 2.822, 6.471], [9.533, 4.225, 5.709], [9.283, 5.313, 12.041], [5.586, 7.233, 9.818], [3.695, 3.991, 12.208], [4.343, 10.212, 10.383], [5.906, 7.376, 8.246], [1.943, 2.92, 19.094], [9.507, 0.951, 14.702], [9.978, 1.385, 12.855], [8.9, 7.18, 22.755], [5.447, 8.243, 19.088], [1.896, 8.434, 21.17], [3.559, 7.163, 19.193], [1.899, 0.459, 21.365], [3.649, 9.846, 21.654], [5.398, 8.434, 21.172], [7.007, 5.494, 17.97], [0.152, 6.03, 23.178], [3.648, 3.223, 23.126], [8.899, 5.707, 21.369], [0.149, 8.47, 23.127], [5.397, 3.183, 21.169], [7.145, 3.222, 23.125], [7.148, 8.472, 23.13], [3.65, 0.783, 23.179], [8.91, 6.184, 17.604], [3.598, 4.305, 19.51], [1.303, 10.27, 12.209], [3.649, 4.595, 21.654], [0.149, 9.844, 21.657], [1.788, 6.762, 17.422], [2.398, 4.491, 14.425], [0.149, 3.221, 23.123], [7.148, 0.782, 23.184], [1.899, 3.184, 21.169], [5.476, 6.754, 17.725], [0.421, 4.272, 19.42], [3.65, 6.032, 23.181], [7.784, 8.591, 17.076], [8.898, 8.434, 21.172], [5.401, 0.458, 21.365], [8.882, 8.11, 18.974], [0.125, 4.584, 16.106], [5.398, 5.709, 21.366], [3.893, 6.229, 15.886], [7.148, 9.845, 21.659], [0.588, 10.072, 15.02], [1.9, 7.179, 22.752], [5.315, 3.036, 19.152], [10.487, 8.689, 17.382], [7.218, 0.093, 17.448], [8.898, 0.458, 21.37], [3.646, 9.634, 19.51], [5.399, 1.93, 22.753], [7.227, 7.075, 19.41], [8.899, 1.93, 22.754], [5.398, 7.18, 22.755], [7.147, 6.033, 23.179], [6.37, 1.753, 18.124], [8.759, 4.71, 15.258], [7.305, 9.675, 19.383], [0.149, 0.782, 23.18], [1.9, 1.931, 22.752], [2.259, 3.993, 17.295], [10.591, 9.737, 19.494], [1.816, 8.26, 19.022], [7.147, 4.596, 21.654], [7.642, 3.974, 16.705], [0.15, 4.595, 21.653], [2.847, 8.468, 14.795], [6.896, 4.328, 19.525], [10.644, 7.052, 19.431], [7.921, 7.91, 15.21], [1.902, 5.709, 21.362], [0.249, 5.579, 17.997], [3.645, 8.473, 23.124], [8.898, 3.184, 21.17], [3.688, 5.712, 17.732], [9.216, 0.567, 16.989], [1.165, 1.996, 15.189], [0.858, 1.562, 18.255], [9.712, 6.991, 14.991], [2.122, 9.837, 17.561], [3.67, 1.72, 18.851], [10.749, -0.023, 17.8], [8.862, 2.871, 14.649], [6.189, 10.369, 13.838], [2.569, 0.225, 14.767], [1.562, 3.612, 15.657], [5.915, 2.794, 15.985], [4.3, 7.393, 14.688], [0.902, 8.038, 15.539], [3.729, 0.198, 17.864], [5.763, 8.411, 14.775], [3.838, 1.015, 16.235], [6.733, 0.932, 15.594], [4.954, 3.681, 14.467], [7.278, 6.066, 14.999], [5.184, 4.198, 17.477], [4.272, 6.194, 13.387]]}, "run_times": ["melt and quench of 2 cells with the learned potential PET-MAD, 64 runs (166 atoms): 2,093 to 8,731 s each on 4 vCPUs (AMD EPYC, Intel Xeon).", "r²SCAN relaxation, 128 runs (166 atoms): 123 to 1,197 s each on 16 vCPUs (AMD EPYC, Intel Xeon).", "HSE06 single point, 4 runs (166 atoms): 577 to 977 s each on 16 vCPUs (AMD EPYC, Intel Xeon)."]}